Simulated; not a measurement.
{"formula": "Sr2Pt3Al4Ge", "space_group": "P-4m2", "property": "electric field gradients and quadrupole couplings", "method": {"name": "r²SCAN", "program": "dft", "known_error": "In our tests on 74 crystals, 83 quadrupole couplings of various elements lay typically 10% from the measured ones, and within 25% four times in five, though small ones can be far off."}, "notes": ["Spin–orbit coupling is left out, which can move the gradients at and beside Pt. In our tests it moved some heavy elements' by next to nothing, and Bi's in Bi₂Se₃ by over half."], "caution": "Some of these results are doubtful; see the notes after them.", "structure": {"cell": {"a": 4.381, "c": 10.419}, "sites": [["Sr", "2g", 0, 0.5, 0.2464], ["Pt", "1a", 0, 0, 0], ["Pt", "2g", 0, 0.5, 0.6248], ["Al", "1c", 0.5, 0.5, 0.5], ["Al", "1d", 0, 0, 0.5], ["Al", "2g", 0, 0.5, 0.8673], ["Ge", "1b", 0.5, 0.5, 0]], "relaxed_in": "r²SCAN", "starting_structure": "a calculated one from the Alexandria database"}, "values": {"sites": null}, "ground_state": {"method": "r²SCAN", "program": "dft", "energy_above_hull_meV_per_atom": 87, "magnetic_order": "none"}, "notes_on_the_results": {"notes": ["The gradients are for atoms at rest. Vzz is the tensor's principal value of largest size, in 10²¹ V/m², and η its asymmetry. A site's number counts its element's sites in the structure's order. None is given as a value, since a gradient at Pt didn't settle.", "The gradient at Pt1 didn't settle, since its Vzz of about +0.25 changes by 0.67 on a coarser mesh of k-points.", "At Pt2, Vzz = −10.9 along c (towards a neighbouring Al) and η = 0.10.", "By Löwdin's projections, Pt2's d orbitals hold 9.09 electrons, and dxy + dx²−y² − (dxz + dyz)/2 − dz² is +0.03, with z along the axis of Vzz. These counts move charge from anions to cations, so they compare only between sites with like neighbours, and to about 0.03 electron. A positive imbalance makes Vzz more positive, but uneven p orbitals, which aren't counted, often outweigh it.", "Vzz at other sites: Sr −2.77 (with η = 0.98, so of unsure sign), Al1 +0.35, Al2 +0.36, Al3 +1.52, Ge −14.6.", "At another element's site that isn't called unsure, a coarser mesh of k-points may change the gradient by up to a quarter, or by 0.04 × 10²¹ V/m² where it is small."]}, "run_times": {"this_property": ["r²SCAN single point with electric field gradients, 2 runs (10 atoms, 800 eV cutoff): 41 s (968 k-points) and 62 s (1,960 k-points) on 16 vCPUs (AMD EPYC).", "r²SCAN single point (10 atoms, 432 k-points): 25 s on 4 vCPUs (AMD EPYC).", "Together these used 29 vCPU-minutes."]}}